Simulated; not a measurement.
{"formula": "WCrIr2", "space_group": "I4/mmm", "property": "magnetic ground state among collinear orders", "method": {"name": "r²SCAN", "program": "dft", "known_error": "On metals of V to Ni other than oxides and halides in our tests, it told rightly whether a magnet has a net moment or is an antiferromagnet in 82 of 96, made strong magnets' net moments 14% too large on average, and gave moments to 13 of 22 that have no magnetic order. Its competing phases and elements may have used any of our builds. Put on one zero, their energies agreed within 0.13 meV per atom in nine of ten, but about one magnetic run in fifty ended in another state."}, "notes": ["The moments are spins alone, and a site's is that within a sphere whose radius is about 0.4 of its atom's shortest bond.", "The values with spin–orbit coupling rest on a further run, with no atom moved and the spins started along c. All the others leave it out.", "r²SCAN puts the magnetic metals Cr, Fe and Co too low in energy beside many of their compounds, so one that has been made can seem unstable, most of all where that element is among its competing phases.", "Plain r²SCAN's moments in the antiferromagnetic metals that we tested were about right where the measured ones are large, but 1 to 2 μB too high where those are about 2 μB or less. Plain r²SCAN also gives moments, small or large, to many metals that have no magnetic order."], "caution": "Some of these results are doubtful; see the notes after them.", "values": {"magnetic_order": "antiferromagnetic", "kind_of_order_is_decided_in_this_method": true, "net_moment_μB_per_formula_unit": 0.0, "site_moments_μB": {"W": [0.31, -0.31], "Cr": [2.19, -2.19]}, "with_spin_orbit": {"sizes_of_spin_moments_μB": {"W": 0.28, "Cr": 2.2}}, "without_it_on_the_same_k_points": {"sizes_of_spin_moments_μB": {"W": 0.3, "Cr": 2.19}}, "list_of_orders": [{"order": "the ground state's order (spins opposed in none of the Cr–Cr pairs at 3.85 Å and all at 4.67 Å)", "energy_meV_per_magnetic_atom": -102}, {"order": "spins opposed in all of the Cr–Cr pairs at 3.85 Å and half at 4.67 Å", "energy_meV_per_magnetic_atom": -49}, {"order": "spins opposed in half of the Cr–Cr pairs at 3.85 Å and 3/4 at 4.67 Å", "energy_meV_per_magnetic_atom": -39}, {"order": "parallel spins (1.6 μB on Cr)", "energy_meV_per_magnetic_atom": 0}]}, "structure": {"cell": {"a": 3.87, "c": 7.573}, "sites": [["W", "2a", 0, 0, 0], ["Cr", "2b", 0, 0, 0.5], ["Ir", "4d", 0, 0.5, 0.25]], "relaxed_in": "r²SCAN", "starting_structure": "a calculated one from the Alexandria database"}, "ground_state": {"method": "r²SCAN", "program": "dft", "energy_above_hull_meV_per_atom": 34}, "notes_on_the_results": {"notes": ["By their coarse meshes of k-points, the list's energies can be several meV off.", "Spins are parallel out to 3.87 Å, and opposed in all of the Cr–Cr pairs at 4.67 Å and in none at 5.47 Å. The spins form alternating (001) layers, 3.8 Å apart.", "This is the lowest state found from 11 collinear starts. The list's distances and energies, per Cr, are from rougher runs with fewer k-points, on the structure relaxed from parallel spins. With the two compared states relaxed and with the full k-points, this state lies 99 meV per Cr below parallel spins. The list leaves out further states, from +22 up."]}}